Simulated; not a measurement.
{"formula": "MgZn7Se8", "space_group": "F-43m", "property": "a dopant's or impurity's charge states, levels and formation energy", "of": {"defect": "In on Zn's site", "site": ["Zn", "4b", 0.5, 0.5, 0.5]}, "series": ["Guests on Zn's site in MgZn7Se8 (F-43m)", "In on Zn's site in different crystals"], "results": {"r²SCAN": {"method": {"name": "r²SCAN supercell at one k-point, searched from several starting structures in PBEsol, corrected for its size, and set against HSE06's band edges, with the energies of the states that are stable or nearly so from a larger supercell of 128 atoms", "program": "VASP 6.6.1 for the supercells and the alignment of the band edges, and our DFT code for the host's permittivities, gap in HSE06 and competing phases, with our own scripts for the search, the relaxations and the size correction", "known_error": "As it's run here, 16 levels of single donors were 0.12 eV from measured ones on average, or 39% of their mean depth. It gave no value for 4 more, which may be the harder ones. The tests of the method as it's run here weren't blind: the calculation, and our rules for which values count, were refined after results on those cases had been seen, though nothing was fitted to them. With earlier builds and no larger supercell, a blind test missed our pass mark on 20 donors, whose depths were 0.15 eV from measured ones on average (75% of the mean depth). Formation energies were checked only for 8 interstitial 3d metals in Si, and were 0.43 eV (16%) from measured ones on average, and mostly too low.", "formation_energies": "They are VASP's, all raised by 0.02 eV, which is our DFT code's difference from it on single points at a charge of +1, each with its own elements. That is because VASP's PAW files here are lighter."}, "values": {"host_band_gap_in_HSE06_eV": 2.5, "stable_charges": [1, 0], "further_charges_may_be_stable": true, "transition_levels": [{"charges": "+1/0", "above_valence_band_eV": null, "below_conduction_band_eV": null}], "formation_energy_with_fermi_level_at_valence_band_top_eV": {"+1": -1.25, "0": null, "-1": 3.96}, "formation_energy_with_fermi_level_in_mid_gap_eV": 0.0, "growth_for_these_energies": {"favours_the_defect": "most", "chemical_potentials_from_elements_at_0_K_eV": {"In": 0.0, "Zn": -0.34}, "in_equilibrium_with": ["the phases into which the crystal would decompose, in its place", "solid InSe from the Materials Project", "solid ZnSe from the Materials Project"]}, "unpaired_electrons": {"+1": 0, "0": 1}}, "bader_charges": {"method": "Bader's partition of r²SCAN's density in our DFT code, on VASP's structures and spins, in units of e. They are usually much smaller than formal charges.", "by_the_cell's_charge": {"+1": {"guest": 1.18, "atom_that_it_replaces": 0.84, "nearest_neighbours": [{"element": "Se", "count": 4, "mean_charge": -0.82, "in_the_perfect_crystal": -0.84}]}}}, "second_code": {"method": "Our DFT code repeated the stable states in r²SCAN as single points on VASP's structures and spins, with its own PAW files and its own energies of the elements. It then searched each for a lower electronic state, with the spin free and the atoms held. The structures, the band edges, any change in a larger supercell and any hydrogen-like estimate are taken from the first calculation, so those aren't checked. For a localised carrier only the closed shell at its structure was repeated, since its energy is taken from that.", "formation_energy_from_the_elements_in_mid_gap": {"VASP_eV": 0.31, "dft_eV": 0.34, "difference_as_percent": 7.7}, "search_by_charge": {"+1": "It found no state more than 0.05 eV lower."}}}, "HSE06": {"method": {"name": "HSE06 supercell at one k-point, with the atoms relaxed from where r²SCAN left them after a search in PBEsol, and corrected for its size, with r²SCAN's changes of energy in a larger supercell of 128 atoms", "program": "Our DFT code, after the semilocal runs in VASP 6.6.1, with our own scripts for the search, the relaxations and the size correction", "known_error": "As it's run here, 19 levels of single donors were 0.10 eV from measured ones on average, or 32% of their mean depth. It gave no value for 1 more, which may be the harder ones. The tests of the method as it's run here weren't blind: the calculation, and our rules for which values count, were refined after results on those cases had been seen, though nothing was fitted to them. With an earlier build of VASP, no larger supercell and the atoms held, a blind test missed our pass mark on 20 donors, whose depths were 0.13 eV from measured ones on average (59% of the mean depth)."}, "values": {"host_band_gap_eV": 2.5, "stable_charges": [1, 0], "further_charges_may_be_stable": true, "transition_levels": [{"charges": "+1/0", "rests_on": "a hydrogen-like model with r²SCAN's band mass", "above_valence_band_eV": 2.47, "below_conduction_band_eV": 0.02, "kind": "shallow donor"}]}}, "DD-RSH-CAM": {"method": {"name": "DD-RSH-CAM supercell at one k-point, with the atoms relaxed from where r²SCAN left them after a search in PBEsol, and corrected for its size, with r²SCAN's changes of energy in a larger supercell of 128 atoms", "program": "Our DFT code, after the semilocal runs in VASP 6.6.1, with our own scripts for the search, the relaxations and the size correction", "known_error": "As it's run here, 20 levels of single donors were 0.15 eV from measured ones on average, or 50% of their mean depth, and mostly too deep. The tests of the method as it's run here weren't blind: the calculation, and our rules for which values count, were refined after results on those cases had been seen, though nothing was fitted to them. With an earlier build of VASP, no larger supercell and the atoms held, a blind test missed our pass mark on 17 donors, whose depths were 0.19 eV from measured ones on average (79% of the mean depth)."}, "values": {"host_band_gap_eV": 3.2, "stable_charges": [1, 0, -1], "further_charges_may_be_stable": true, "transition_levels": [{"charges": "+1/0", "above_valence_band_eV": 3.08, "below_conduction_band_eV": 0.12}, {"charges": "0/-1", "above_valence_band_eV": 3.1, "below_conduction_band_eV": 0.1}]}}}, "agreement": "The functionals r²SCAN, HSE06 and DD-RSH-CAM agree that this defect can turn positive (a donor level), but not on whether it can also turn negative (an acceptor level): in r²SCAN and HSE06 it is stable at a charge of +1 and 0; in DD-RSH-CAM at +1, 0 and −1. A level counts here however deep it is, and needn't dope the crystal. Further charges may be stable in each. The one level that can be compared is (+1/0): HSE06 and DD-RSH-CAM put it 99% and 96% of the way up their gaps, and differ by 3% of the gap. In HSE06 it is taken as shallow, with a hydrogen-like model's depth. Levels that aren't settled in r²SCAN are left out of this comparison, and may differ more. These results aren't independent: the hybrids start from r²SCAN's structures and spins, or from each other's, and try no other charge, and r²SCAN takes HSE06's band edges.", "formation_energy_from_the_elements_in_mid_gap": {"about": "The guest comes from its element at 0 K, and any atom that it replaces returns to its own, so no compound limits their chemical potentials. The Fermi level is in the middle of HSE06's gap, and each method has its own lowest charge there. The elements have r²SCAN's structures and magnetic orders in each method, but for weak moments and moves worth under 0.05 eV, and any change that r²SCAN found in a larger supercell is added in each. Unless it's noted otherwise, the r²SCAN and rev-vdW-DF2 values are VASP's, shifted by our DFT code's difference from it on single points in r²SCAN. The HSE06 value comes from the same code and supercells as its levels, with no dispersion forces. The rev-vdW-DF2 value comes from single points in VASP on r²SCAN's structures and spins, at each charge within 0.5 eV of the lowest in r²SCAN. HSE06's and rev-vdW-DF2's formation energies haven't been checked against measurements.", "r²SCAN": {"program": "VASP, shifted towards our DFT code", "charge": 1, "energy_eV": 0.34}, "HSE06": {"program": "our DFT code", "charge": 1, "energy_eV": 0.5, "by_charge_with_fermi_level_at_valence_band_top_eV": {"+1": -0.75}}, "rev-vdW-DF2": {"program": "VASP, shifted towards our DFT code", "charge": 1, "energy_eV": 0.53}, "agreement": {"on_the_sign": "they agree", "spread_eV": 0.19, "spread_as_percent_of_the_mean_size": 42}}, "explaining_quantities": {"about": "These are for the first supercell, and the charges that came out stable, except those whose energy is only an estimate. Each functional relaxes from the last one's structure, and stops once it's predicted to gain under 8 meV more (16 in r²SCAN, after its first step), so distances may be a few hundredths of an Å off its own minimum, or still the last one's. One k-point can split bonds that should be equal, by as much as 6% for a soft centre in a narrow gap, and so a splitting of that size doesn't show a real distortion. A guest's move off its site may be false too. Orbitals are Kohn–Sham ones at the supercell's one k-point, which misses the band edges, and count from that functional's own valence-band top with no correction for the cell's charge, so they aren't transition levels. The nearest atoms needn't all be bonded.", "host_band_edges_on_r²SCAN's_structure_with_the_mean_potentials_aligned": {"r²SCAN": {"valence_band_top_eV": 0.0, "conduction_band_bottom_eV": 1.95}, "HSE06": {"valence_band_top_eV": -0.34, "conduction_band_bottom_eV": 2.16}}, "host_static_permittivity_in_r²SCAN_principal_values": [9.2, 9.2, 9.2], "r²SCAN": {"moments_and_shares": "within VASP's atomic spheres", "nearest_atoms_of_the_replaced_atom_Å": {"Se": [2.47, 2.47, 2.47, 2.47]}, "by_charge": {"+1": {"nearest_atoms_Å": {"Se": [2.57, 2.58, 2.58, 2.58]}, "guest_off_its_site_Å": 0.01, "largest_move_of_a_host_atom_Å": 0.12, "the_cell's_moment_μB": 0, "highest_filled_orbital": {"eV": -0.18, "percent_on_the_guest": 0}, "lowest_empty_orbital": {"eV": 2.53, "percent_on_the_guest": 19}}, "0": {"is_settled": false, "nearest_atoms_Å": {"Se": [2.73, 2.73, 2.73, 2.74]}, "guest_off_its_site_Å": 0.07, "largest_move_of_a_host_atom_Å": 0.29, "percent_of_the_trapped_carrier_on_the_guest": 34}}}, "HSE06": {"moments_and_shares": "Hirshfeld's and Voronoi's, in our DFT code", "nearest_atoms_of_the_replaced_atom_Å": {"Se": [2.47, 2.47, 2.47, 2.47]}, "by_charge": {"+1": {"nearest_atoms_Å": {"Se": [2.6, 2.6, 2.6, 2.6]}, "guest_off_its_site_Å": 0.01, "largest_move_of_a_host_atom_Å": 0.14, "the_cell's_moment_μB": 0, "highest_filled_orbital": {"eV": -0.2, "percent_on_the_guest": 0}, "lowest_empty_orbital": {"eV": 3.05, "percent_on_the_guest": 17}}}}, "DD-RSH-CAM": {"moments_and_shares": "Hirshfeld's and Voronoi's, in our DFT code", "nearest_atoms_of_the_replaced_atom_Å": {"Se": [2.47, 2.47, 2.47, 2.47]}, "by_charge": {"+1": {"nearest_atoms_Å": {"Se": [2.58, 2.58, 2.58, 2.58]}, "guest_off_its_site_Å": 0.01, "largest_move_of_a_host_atom_Å": 0.12, "the_cell's_moment_μB": 0, "highest_filled_orbital": {"eV": -0.21, "percent_on_the_guest": 0}, "lowest_empty_orbital": {"eV": 3.75, "percent_on_the_guest": 16}}, "0": {"nearest_atoms_Å": {"Se": [2.68, 2.68, 2.69, 2.69]}, "guest_off_its_site_Å": 0.09, "largest_move_of_a_host_atom_Å": 0.25, "the_cell's_moment_μB": 1, "moment_on_the_guest_μB": 0.29, "highest_filled_orbital": {"eV": 2.75, "percent_on_the_guest": 29}, "lowest_empty_orbital": {"eV": 3.79, "percent_on_the_guest": 19}}, "-1": {"nearest_atoms_Å": {"Se": [2.78, 2.78, 2.78, 3.25], "Zn": [3.21, 3.21, 3.22]}, "guest_off_its_site_Å": 1.12, "largest_move_of_a_host_atom_Å": 0.44, "the_cell's_moment_μB": 0, "highest_filled_orbital": {"eV": 2.07, "percent_on_the_guest": 32}, "lowest_empty_orbital": {"eV": 4.12, "percent_on_the_guest": 2}}}}}, "structure": {"host": {"relaxed_in": "r²SCAN", "relaxed_by": "our DFT code", "cell": {"a": 11.404}, "sites": [["Mg", "4a", 0, 0, 0], ["Zn", "4b", 0.5, 0.5, 0.5], ["Zn", "24g", 0.0001, 0.25, 0.25], ["Se", "16e", 0.128, 0.128, 0.128], ["Se", "16e", 0.6251, 0.6251, 0.6251]], "starting_structure": "an ordered model of a disordered alloy, made by putting other elements into a structure from the Materials Project or the Crystallography Open Database and relaxing it with the learned potential PET-OMat"}, "defect_in_r²SCAN": {"supercell_vectors_Å": [[0.0, 11.404, 0.0], [-11.404, 0.0, 0.0], [0.0, 0.0, 11.404]], "the_16_nearest_atoms_from_the_guest_by_charge_Å": {"+1": [["Se", -1.49, -1.49, 1.49], ["Se", 1.5, 1.5, 1.47], ["Se", -1.47, 1.5, -1.5], ["Se", 1.5, -1.47, -1.5], ["Zn", 0.04, -2.89, 2.89], ["Zn", -2.9, 0.04, 2.89], ["Zn", -2.89, -2.9, -0.04], ["Zn", -0.03, 2.9, 2.89], ["Zn", 2.9, -0.03, 2.89], ["Zn", -0.03, -2.89, -2.91], ["Zn", 2.9, -2.89, 0.02], ["Zn", -2.89, 2.9, 0.02], ["Zn", -2.89, -0.03, -2.9], ["Zn", 2.9, 2.9, -0.04], ["Zn", 0.04, 2.9, -2.9], ["Zn", 2.9, 0.04, -2.91]], "0, not settled": [["Se", 1.54, 1.54, 1.65], ["Se", 1.54, -1.65, -1.54], ["Se", -1.65, 1.54, -1.54], ["Se", -1.58, -1.58, 1.58], ["Zn", -0.04, 2.85, -2.85], ["Zn", 2.85, 2.85, 0.05], ["Zn", 2.85, -0.05, -2.85], ["Zn", -0.05, 2.86, 2.95], ["Zn", -2.95, 2.86, 0.06], ["Zn", -2.95, -0.06, -2.86], ["Zn", -0.06, -2.95, -2.86], ["Zn", 2.86, -2.95, 0.06], ["Zn", 2.86, -0.06, 2.95], ["Zn", -2.93, -0.03, 2.93], ["Zn", -2.93, -2.93, 0.03], ["Zn", -0.03, -2.93, 2.93]]}}}, "notes": {"on all the methods": ["Charges from +1 to −1 were calculated, in a supercell of 64 atoms whose images lie 11.4 Å apart. There, at one mean-value k-point, away from Γ, VASP relaxed 45 defect structures with PBEsol, and then, with r²SCAN, the best at each charge that the defect held. A relaxation stops, often at its first step in the second functional, once it is predicted to gain under 4 meV more in the first or 8 meV in the second (16 after its first step), and that gain is counted. One that runs out of steps may have up to 50 meV left. The size correction (after Kumagai and Oba) uses a static permittivity of 9.2. Of the structures in PBEsol, 20 began from random distortions on the reported site, at charges of +1, 0 and −1. Where PBEsol left other forms near the best there, the lowest few were relaxed in r²SCAN too. Last, two in PBEsol began from the best structure of a nearby charge. That stage found no clearly lower state that is counted. Each of two sites of Zn had its own search through the charges. The numbers here are for the site Zn1, on which the defect costs least in r²SCAN, to within 0.05 eV, at a charge of 0.", "The levels on the other site are only for information, and are from r²SCAN's energies in the first supercell, counted from HSE06's valence-band top. On Zn2 it costs 0.05 eV more in mid-gap, and has (+1/0) at 2.42 eV.", "Only the nearest neighbours are listed, so longer bonds may be left out.", "An element's sites are numbered in the order in which the structure lists them.", "Every value leaves out spin–orbit coupling, which in r²SCAN narrows the host's gap by 0.12 eV (6%).", "The host was relaxed with its symmetry kept. On a coarser k-mesh that both codes took, VASP's gap with the supercell's PAW files differs from our DFT code's in HSE06 by −0.019 eV (−0.7%), and in DD-RSH-CAM by −0.023 eV (−0.7%).", "DD-RSH-CAM's share of exact exchange comes from the electronic permittivity in r²SCAN, and wasn't made self-consistent. Fitted to the screening in the random-phase approximation on r²SCAN's bands, its inverse range is 1.22 Å⁻¹.", "The search can still miss a lower structure. In 91 settled defects of a random sample, twelve further random starting structures at each charge that they held lowered the least energy at some Fermi level by over 0.1 eV in 11, in r²SCAN's first supercell. The median of those falls was 0.4 eV (17% of the gap), and the largest 1.9 eV. Counting unstable charges too, 27 of 424 states fell by over 0.1 eV. This record's values include no such further random structures.", "To scale any error here, 0.1 eV is 4% of this crystal's gap in HSE06. The tests and other runs of ours that the methods' notes cite mostly used earlier builds of the programs."], "on r²SCAN": ["Aligned by the mean electrostatic potential, HSE06's valence-band top lies 0.34 eV below r²SCAN's, and its conduction-band bottom 0.20 eV above r²SCAN's, whose gap is 1.95 eV with the supercell's settings. Unless it is said below, a deep level stays put while those edges move, so its depth changes by that edge's shift.", "With r²SCAN, VASP also relaxed the states that are stable or nearly so in a larger supercell, of 128 atoms whose images lie 16.1 Å apart, and corrected them likewise. That changed their energies by +0.03 eV at +1, +0.02 eV at 0 and −0.02 eV at 0 with the electron trapped. The results include those changes, while the structures and the relaxation that follows a capture are the first cell's. Any other charge takes the change of the nearest one that was repeated without a trapped carrier. Counting from the valence-band top, the first cell alone gave (+1/0) at 2.39 eV. Not all of that is settled.", "It isn't known whether the defect can turn negative.", "At a charge of +1, it has 4 Se at 2.58 Å, where Zn had 4 Se at 2.47 Å. At a charge of 0 the defect has the localised electron. 34% of its orbital is on one In, with 48% in all on four Se nearby. The In's 4 bonds to Se, of 2.58 Å, lengthen by 0.15 Å.", "At a charge of −1 it or the atoms near it can rearrange, but the best such structure that was found misses being stable by 0.37 eV where it comes nearest: it has 4 Se at 2.79 to 3.31 Å and 3 Zn at 3.24 Å, where Zn had 4 Se at 2.47 Å, and lies 1.1 Å off the site.", "These energies put the crystal 8 meV per atom above its competing phases of other formulas, which is within the functional's error, so it is taken as level with them, which narrows the chemical potentials' range or fixes them.", "The following capture's numbers are only for information, and aren't settled, since the energy of one of its two charges isn't. At a charge of 0 the defect can capture a hole from the valence-band top, which frees 2.34 eV. The atoms then move, by 3.3 amu^½ Å in mass-weighted distance, and give 0.46 eV to phonons, so the emission peaks at 1.87 eV. Of that relaxation, 0.09 eV is the correction for the cell's size, mostly for the ions' polarisation beyond it. The motion and its forces are only those within the cell. By the forces that set off that motion, the phonons' mean energy is 22 meV, and so the Huang–Rhys factor is 21. That makes the band 0.24 eV wide at half its height in the cold, and 0.38 eV at 300 K. The two states' parabolas cross 1.9 eV up, which is the classical barrier to capture without light. Any error in HSE06's gap passes into these energies.", "At a charge of 0 the electron is loosely trapped. In our tests such ones came out up to 1.1 eV deeper than in HSE06, so that charge's energy and levels aren't settled.", "These numbers aren't settled, and are only for information. With the Fermi level at the valence-band top, the formation energy came out at 1.08 eV at a charge of 0. A localised carrier's energy is from an orbital of the distorted cell without it, and moves with its band edge from r²SCAN to HSE06. Counted from the valence-band top, the runs put the level (+1/0) at 2.34 eV.", "With the Fermi level less than 1.25 eV above the valence-band top its energy is below zero, so it would form until it had pushed the Fermi level back.", "HSE06 often makes so wide a gap too narrow, by a few tenths of an eV or, in the widest, by over 2 eV, so levels may lie further from one edge or both than is given, and one just inside the true gap may be missed. The edges' error also passes into the formation energies of charged states, and of those with a shallow or localised carrier.", "The chemical potentials rest on energies at 0 K in r²SCAN, by our DFT code, of the elements, the host and any competing phases, each relaxed within its symmetry and searched for lower magnetic states in small cells. Those phases were picked from lists of known and predicted crystals by earlier calculations and learned potentials' estimates, so one may have been missed. Unmeasured cells that seem to be only the host with a little of the guest weren't counted.", "The formation energy depends only on the difference between the two chemical potentials, and other pairs may give the same."], "on HSE06": ["Our DFT code then relaxed the perfect cell and four of the defect's structures in HSE06, on the same lattice. The perfect cell's atoms hardly moved. The valence-band top and the gap of 2.50 eV are HSE06's by our DFT code for the crystal's own cell, whose atoms were relaxed likewise, but on a k-mesh and with its symmetry kept. That hardly changed the gap.", "At each structure's end our DFT code searched for a lower electronic state, with the net spin free. The atoms were held in that search, so it can miss a state that is lower only once they have moved. For the states that count it found none more than 0.03 eV lower.", "With r²SCAN, VASP also relaxed the states that are stable or nearly so in a larger supercell, of 128 atoms whose images lie 16.1 Å apart, and corrected them likewise. That changed their energies by +0.03 eV at +1 and −0.02 eV at 0. HSE06 wasn't run in that cell, and its energies at those charges are given the same changes. Any other charge takes the change of the nearest one that was repeated without a trapped carrier. Where its own electron is spread and not trapped, that state takes the change of the one without it.", "As the Fermi level rises through the gap, the defect's charge goes from +1 to 0. (+1/0) is shallow: no deeper state of its electron was found, and a hydrogen-like model with a calculated band mass of 0.14 free-electron masses binds it by roughly 0.023 eV. No negative state was found to be stable in the gap (but no starting structure put a second electron into the first one's distortion).", "Counting from the valence-band top, the study from r²SCAN's energies, in the same gap, has (+1/0) at 2.34 eV. That study's energy at a charge of 0 isn't plain r²SCAN's, whose self-interaction tends to spread a carrier. The trapped electron's energy is taken from its orbital, as calculated in the same structure without that carrier. Not all of that study's levels are settled.", "At a charge of +1, it has 4 Se at 2.60 Å, where Zn had 4 Se at 2.47 Å.", "At a charge of −1 it can rearrange, but the best such structure that was found misses being stable by 0.37 eV where it comes nearest: it has 4 Se at 2.79 to 3.30 Å and 3 Zn at 3.22 Å, where Zn had 4 Se at 2.47 Å, and lies 1.1 Å off the site.", "The defect's own relaxation in HSE06 gained 0.01 eV at +1, 0.01 eV at 0 and 0.01 eV at −1.", "A shallow level's depth isn't the hybrid's own, since the model takes the mass and permittivity that the study in r²SCAN used. HSE06 often makes so wide a gap too narrow, by a few tenths of an eV or, in the widest, by over 2 eV, so levels may lie further from one edge or both than is given, and one just inside the true gap may be missed."], "on DD-RSH-CAM": ["Our DFT code then relaxed the perfect cell and four of the defect's structures in DD-RSH-CAM, on the same lattice. The perfect cell's atoms moved by up to 0.01 Å, which gained 0.02 eV, and the defect's structures were given the same moves beforehand. The valence-band top and the gap of 3.20 eV are DD-RSH-CAM's by our DFT code for the crystal's own cell, whose atoms were relaxed likewise, but on a k-mesh and with its symmetry kept. That hardly changed the gap. DD-RSH-CAM's share of exact exchange falls from 100% at short range to 16% at long range, which is the inverse of the crystal's electronic permittivity, and is half way between at 0.4 Å.", "At each structure's end our DFT code searched for a lower electronic state, with the net spin free. The atoms were held in that search, so it can miss a state that is lower only once they have moved. For the states that count it found none more than 0.03 eV lower.", "With r²SCAN, VASP also relaxed the states that are stable or nearly so in a larger supercell, of 128 atoms whose images lie 16.1 Å apart, and corrected them likewise. That changed their energies by +0.03 eV at +1 and −0.02 eV at 0. DD-RSH-CAM wasn't run in that cell, and its energies at those charges are given the same changes. Any other charge takes the change of the nearest one that was repeated without a trapped carrier. Where its own electron is spread and not trapped, that state takes the change of the one without it.", "As the Fermi level rises through the gap, the defect's charge goes from +1 to 0, then −1. (+1/0) lies 3.08 eV above the valence-band top and 0.12 eV below the conduction-band bottom. (0/−1) lies 3.10 eV above the valence-band top and 0.10 eV below the conduction-band bottom.", "Counting from the valence-band top, the study from r²SCAN's energies, in HSE06's gap of 2.5 eV, has (+1/0) at 2.34 eV. That puts (+1/0) 0.16 eV below HSE06's conduction-band bottom. That study's energy at a charge of 0 isn't plain r²SCAN's, whose self-interaction tends to spread a carrier. The trapped electron's energy is taken from its orbital, as calculated in the same structure without that carrier. Not all of that study's levels are settled.", "At a charge of +1, it has 4 Se at 2.58 Å, where Zn had 4 Se at 2.47 Å. At a charge of 0, with one unpaired electron and 64% of the atoms' spin on one In and three Se, it has 4 Se at 2.69 Å, where Zn had 4 Se at 2.47 Å. At a charge of −1, it has 4 Se at 2.78 to 3.25 Å and 3 Zn at 3.21 Å, where Zn had 4 Se at 2.47 Å, and lies 1.1 Å off the site.", "The defect's own relaxation in DD-RSH-CAM gained 0.01 eV at +1, 0.02 eV at 0 and 0.02 eV at −1.", "No starting structure put a second electron into the first one's distortion, so a state with two may lie lower than any here, which would deepen its level or add one.", "The charge 0 is stable by only 0.01 eV, which is within this method's error, so it may not be stable at all. The level (0/−1) lies so near the conduction-band bottom that the charge −1 may not be stable."]}, "run_times": ["HSE06 single point, with a search for lower states, in our DFT code (64 atoms): 235 s on 8 vCPUs (AMD EPYC).", "HSE06 relaxation, with a search for lower states, in our DFT code, 5 runs (64 atoms): 91 to 357 s each on 8 vCPUs (AMD EPYC).", "HSE06 band edges of the host in our DFT code (16 atoms): 20 s on 16 vCPUs (AMD EPYC).", "HSE06 relaxation of the host's own cell in our DFT code (16 atoms): 105 s on 8 vCPUs (Intel Xeon).", "HSE06 band edges of the host in our DFT code (16 atoms): 64 s on 8 vCPUs (AMD EPYC).", "DD-RSH-CAM single point, with a search for lower states, in our DFT code (64 atoms): 280 s on 8 vCPUs (AMD EPYC).", "DD-RSH-CAM relaxation, with a search for lower states, in our DFT code, 5 runs (64 atoms): 210 to 797 s each on 8 vCPUs (AMD EPYC, Intel Xeon).", "DD-RSH-CAM band edges of the host in our DFT code (16 atoms): 48 s on 16 vCPUs (AMD EPYC).", "DD-RSH-CAM relaxation of the host's own cell in our DFT code (16 atoms): 224 s on 8 vCPUs (Intel Xeon).", "DD-RSH-CAM band edges of the host in our DFT code (16 atoms): 260 s on 8 vCPUs (Intel Xeon).", "HSE06 single point of a reference in our DFT code, 2 runs (1 to 2 atoms): 15 s each on 8 vCPUs (AMD EPYC).", "r²SCAN single point, with a search for lower states, in our DFT code, 3 runs (64 atoms): 51 to 83 s each on 8 vCPUs (AMD EPYC).", "r²SCAN single point of a reference in our DFT code, 2 runs (1 to 2 atoms): 4 to 12 s each on 8 vCPUs (AMD EPYC, Intel Xeon)."]}